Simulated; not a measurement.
{"title": "The residual resistivity of NiSi2 (fluorite) with H between the sites, 5.8 for each 100 of all its sites", "composition, at.%": {"Ni": 31.5, "Si": 63.0, "H": 5.5}, "the perfect crystal": "NiSi2 (fluorite), Fm-3m (225)", "series": ["The residual resistivity of NiSi2 (fluorite) with H between the sites", "The residual resistivity of NiSi2 (fluorite) with defects, about 6 for each 100 of all the crystal's sites", "The residual resistivity of conductors with H between the sites, about 6 for each 100 of all the crystal's sites"], "method": "The Kubo–Greenwood formula, summed by our own script on the levels and velocities of plane-wave PAW DFT in VASP 6.6.1, in r²SCAN, PBEsol and LDA, all on structures that PBEsol relaxed at 400 eV on 2×2×2 k-points. Each method has one self-consistent run on each cell, on 8 other inequivalent k-points, at 400 eV, with a Gaussian smearing of 0.1 eV and the PBE PAW datasets H, Si and Ni. These cells have no spin, since PBEsol, begun with parallel moments, had kept none over 0.15 μB by the end of its relaxation, though its iterations can lose weak ones. A periodic cell conducts perfectly by itself, so each one's conductivity, as a mean over directions, was summed with an added scattering rate η of 0.1 to 0.5 eV (a Lorentzian's half width), and fitted to 1/(ρ + aη) + cη. The result is the cells' mean ρ, and the extrapolation is our own. The atoms are at rest, so it leaves out phonons, as well as grain boundaries, surfaces, spin–orbit coupling and localisation beyond the cell.", "structures found by": "Three supercells of different shapes each had 69 Ni and 138 Si sites. In each, 12 H atoms were put at random, but at least 2.1 Å apart, on images of one place. That place is the lowest that the learned potential PET-MAD found for a lone one, by relaxing it from 5 holes and points between neighbours. Each cell was shaken and relaxed on PET-MAD, and PBEsol then relaxed its atoms and its cell. The disorder is frozen in, and wasn't annealed. We didn't calculate whether the crystal would hold so much, or would hold it in this form, so a real film may instead have other defects, clusters or a second phase.", "our tests": "We compared about 680 of our results with about 3 defects for each 100 sites, in PBEsol, with the dilute limit by another method and program, which they needn't match exactly. In hosts with ample carriers, about 530 defects with no spin gave a median of 0.99 times that limit, with four fifths between 0.78 and 1.22 times, and all between 0.3 and 2.5. Another 70 weak scatterers, whose limit is under 5 µΩ·cm, gave 0.8 to 2.3 times, and 34 that were run with spin 0.2 to 1.9. In semimetals and other hosts with few carriers, 46 gave 0.1 to 3.3 times. That leaves out the cases that we call unresolved and ten whose guests lay in another place, and no larger amount was compared. The functionals share these errors, so their spread is no bound on them.", "lab check": "This method narrowly passed its lab check on crystals. r²SCAN (or PBEsol, for three with moments) was off by a factor of 1.32 on average, where our limit for passing is 1.35, against the measured residual resistivities of 21 crystals with 2 to 26% of vacancies or solutes. It gave 0.6 to 1.3 times the measured value, but 3.5 times for one nitride whose perfect crystal is unstable. It put in the right order all ten pairs that differ only in amount, and whose measured values differ by over 20%. None had interstitials or exchanged atoms, and none was of NiAl, TiN, Ru, Mo, Rh or Ir.", "doubts": ["The perfect crystal should give zero, but gives 1.5 µΩ·cm in r²SCAN, 0.89 µΩ·cm in PBEsol and 0.79 µΩ·cm in LDA, as the fit can take low transitions between a crystal's own bands for scattering. This value may be too high by about as much.", "Some of these results are doubtful; see the notes after them."], "the methods' range, as % of their mean": 7, "each element's rough share of the states at the Fermi level within the atoms' spheres, in r²SCAN, %": {"Ni": 67, "Si": 33, "H": 0}, "the first cell": {"vectors, Å": [[5.331, -8.027, 8.062], [-10.852, -8.189, -2.723], [8.054, -8.09, -10.85]], "atoms, Å": [["H", -0.15, -18.93, -0.07], ["H", -0.09, -10.82, -2.72], ["H", -2.64, -5.52, -0.15], ["H", -2.91, -16.14, -5.59], ["H", 2.74, -5.43, -0.03], ["H", 2.64, -10.8, -10.91], ["H", 5.41, -16.29, -2.85], ["H", -2.64, -8.28, 2.79], ["H", 7.98, -16.18, -5.45], ["H", 5.42, -10.89, -8.09], ["H", -0.09, -13.6, -10.84], ["H", 7.91, -10.63, -5.33], ["Si", 1.21, -14.84, -9.58], ["Si", 3.98, -12.18, -6.8], ["Si", 4.06, -12.16, -9.48], ["Si", 6.71, -9.48, -6.83], ["Si", 6.69, -9.44, -9.51], ["Si", -1.35, -14.84, -9.58], ["Si", 1.24, -17.57, -6.83], ["Si", 3.94, -14.83, -4.05], ["Si", 3.91, -14.85, -6.85], ["Si", 6.67, -12.12, -4.1], ["Si", 6.58, -12.04, -6.93], ["Si", -1.44, -17.58, -6.8], ["Si", -1.43, -17.62, -9.55], ["Si", 1.28, -14.88, -6.79], ["Si", 3.87, -17.56, -4.12], ["Si", 6.66, -14.79, -1.37], ["Si", 6.64, -14.78, -4.12], ["Si", 9.4, -12.12, -1.38], ["Si", 9.35, -12.06, -4.13], ["Si", 1.24, -17.58, -4.1], ["Si", 6.64, -17.52, -1.43], ["Si", 4.05, -6.78, -6.73], ["Si", 9.39, -14.76, -1.39], ["Si", 1.21, -20.25, -1.38], ["Si", 1.22, -20.25, -4.16], ["Si", 3.95, -17.52, -1.41], ["Si", -1.42, -12.26, -9.5], ["Si", 1.32, -9.48, -6.77], ["Si", -1.43, -14.88, -6.79], ["Si", 1.23, -12.13, -4.04], ["Si", 1.27, -12.17, -6.79], ["Si", 4.01, -9.43, -4.06], ["Si", 4.01, -9.47, -6.84], ["Si", -3.93, -15.15, -6.6], ["Si", -4.12, -14.92, -9.5], ["Si", -1.4, -12.19, -6.77], ["Si", 1.24, -14.86, -4.1], ["Si", 3.97, -12.13, -1.37], ["Si", 3.94, -12.15, -4.09], ["Si", 6.7, -9.41, -1.4], ["Si", 6.9, -9.61, -4.32], ["Si", -1.46, -14.9, -4.11], ["Si", 1.2, -17.59, -1.39], ["Si", 3.95, -14.83, 1.31], ["Si", 3.97, -14.86, -1.44], ["Si", 6.69, -12.11, 1.31], ["Si", 6.68, -12.12, -1.38], ["Si", -1.42, -17.62, -1.37], ["Si", -1.48, -17.55, -4.13], ["Si", 1.25, -14.86, -1.39], ["Si", 6.67, -14.8, 1.28], ["Si", -6.76, -12.21, -6.82], ["Si", 9.42, -12.06, 1.35], ["Si", -4.12, -9.57, -6.79], ["Si", -4.14, -12.2, -6.81], ["Si", -1.37, -9.5, -4.03], ["Si", -1.41, -9.49, -6.8], ["Si", 1.32, -6.76, -4.07], ["Si", -1.4, -12.13, -4.06], ["Si", 1.24, -9.48, -1.4], ["Si", 1.28, -9.47, -4.07], ["Si", 3.96, -6.68, -1.33], ["Si", 4.04, -6.77, -4.08], ["Si", -4.12, -12.19, -4.08], ["Si", -1.47, -14.88, -1.41], ["Si", 1.27, -12.17, 1.33], ["Si", 1.22, -12.13, -1.43], ["Si", 3.99, -9.43, 1.31], ["Si", 4.0, -9.46, -1.4], ["Si", -4.15, -14.9, -1.4], ["Si", -4.14, -14.9, -4.11], ["Si", -1.42, -12.14, -1.41], ["Si", 1.25, -14.85, 1.28], ["Si", 3.97, -12.11, 4.0], ["Si", 3.97, -12.13, 1.28], ["Si", 6.67, -9.38, 3.99], ["Si", 6.67, -9.4, 1.28], ["Si", -1.46, -14.86, 1.28], ["Si", 1.31, -4.06, -4.09], ["Si", -6.81, -9.49, -4.09], ["Si", -1.46, -17.6, 1.24], ["Si", -4.09, -6.8, -4.07], ["Si", -4.12, -9.48, -4.09], ["Si", -1.51, -6.65, -1.28], ["Si", -1.39, -6.79, -4.11], ["Si", 1.34, -4.05, -1.38], ["Si", -4.14, -12.17, -1.4], ["Si", -1.44, -9.46, 1.32], ["Si", -1.37, -9.5, -1.43], ["Si", 1.35, -6.69, 1.27], ["Si", 1.33, -6.73, -1.39], ["Si", -6.86, -12.21, -1.43], ["Si", -6.87, -12.25, -4.09], ["Si", -4.14, -9.46, -1.39], ["Si", -1.46, -12.18, 1.28], ["Si", 1.27, -9.43, 3.93], ["Si", 1.29, -9.45, 1.27], ["Si", 4.0, -6.7, 3.99], ["Si", 3.93, -6.66, 1.24], ["Si", -4.18, -12.2, 1.26], ["Si", -1.47, -14.85, 3.96], ["Si", -4.47, -3.55, -1.04], ["Si", 1.21, -12.11, 4.01], ["Si", 3.95, -9.39, 6.7], ["Si", 3.96, -9.41, 3.98], ["Si", -4.16, -14.88, 3.98], ["Si", -4.18, -14.88, 1.25], ["Si", -1.49, -12.17, 3.96], ["Si", -9.55, -9.53, -4.12], ["Si", -6.8, -6.77, -1.34], ["Si", -6.81, -9.5, -1.43], ["Si", 4.01, -14.9, -9.53], ["Si", -4.05, -6.69, -1.37], ["Si", -1.38, -4.08, 1.35], ["Si", -1.47, -4.08, -1.39], ["Si", -9.5, -9.52, -1.4], ["Si", -4.14, -9.48, 1.29], ["Si", 6.71, -14.86, -6.77], ["Si", -1.43, -6.73, 1.25], ["Si", 9.35, -12.07, -6.78], ["Si", 1.35, -4.04, 1.27], ["Si", 1.24, -17.59, -9.53], ["Si", -4.17, -12.18, 3.99], ["Si", 6.38, -17.3, -3.88], ["Si", -1.63, -9.27, 3.8], ["Si", 9.38, -14.73, -4.12], ["Si", 1.27, -6.69, 4.0], ["Si", 1.23, -20.28, -6.83], ["Si", -6.85, -12.18, 1.29], ["Si", 3.92, -17.56, -6.86], ["Si", 6.52, -20.23, -4.16], ["Si", 4.04, -9.5, -9.49], ["Si", 8.9, -17.14, -4.52], ["Si", 12.06, -14.79, -1.42], ["Si", 12.04, -14.79, -4.15], ["Si", 3.93, -20.29, -4.12], ["Si", -1.42, -14.9, -12.21], ["Si", 1.29, -12.21, -9.5], ["Ni", -0.08, -16.3, -10.91], ["Ni", 2.65, -13.55, -10.86], ["Ni", 5.43, -10.79, -10.85], ["Ni", -0.08, -18.94, -8.16], ["Ni", 2.56, -16.22, -8.2], ["Ni", 5.33, -13.58, -8.14], ["Ni", 8.1, -10.77, -8.2], ["Ni", 2.57, -18.92, -5.49], ["Ni", 5.19, -16.15, -5.47], ["Ni", 8.01, -13.41, -5.47], ["Ni", 5.2, -18.93, -2.74], ["Ni", 8.04, -16.06, -2.69], ["Ni", 10.74, -13.43, -2.77], ["Ni", -2.82, -13.57, -10.87], ["Ni", -2.7, -16.21, -8.25], ["Ni", -0.06, -13.54, -8.1], ["Ni", 2.62, -10.84, -8.12], ["Ni", 5.37, -8.08, -8.12], ["Ni", -0.07, -16.23, -5.45], ["Ni", 2.58, -13.5, -5.42], ["Ni", 5.26, -10.8, -5.42], ["Ni", -0.11, -18.93, -2.8], ["Ni", 2.55, -16.21, -2.74], ["Ni", 5.31, -13.45, -2.72], ["Ni", 8.06, -10.78, -2.68], ["Ni", 5.3, -16.16, -0.04], ["Ni", 8.05, -13.44, -0.01], ["Ni", -5.44, -13.64, -8.11], ["Ni", -2.73, -10.86, -8.14], ["Ni", -2.75, -13.47, -5.42], ["Ni", -0.06, -10.8, -5.45], ["Ni", 2.65, -8.12, -5.43], ["Ni", -2.8, -16.25, -2.73], ["Ni", -0.11, -13.55, -2.74], ["Ni", 2.64, -10.81, -2.72], ["Ni", 5.3, -8.08, -2.68], ["Ni", -0.12, -16.19, -0.05], ["Ni", 2.61, -13.5, -0.06], ["Ni", 5.34, -10.79, -0.03], ["Ni", 5.31, -13.46, 2.62], ["Ni", 7.98, -10.73, 2.64], ["Ni", -5.48, -10.86, -5.39], ["Ni", -2.75, -8.17, -5.44], ["Ni", -5.45, -13.54, -2.74], ["Ni", -2.81, -10.82, -2.73], ["Ni", -0.05, -8.06, -2.72], ["Ni", 2.67, -5.38, -2.79], ["Ni", -2.81, -13.53, -0.07], ["Ni", -0.08, -10.84, 0.01], ["Ni", 2.65, -8.14, -0.05], ["Ni", -2.83, -16.21, 2.6], ["Ni", -0.11, -13.52, 2.62], ["Ni", 2.64, -10.79, 2.63], ["Ni", 5.32, -8.04, 2.63], ["Ni", 5.32, -10.73, 5.32], ["Ni", -8.17, -10.83, -2.78], ["Ni", -5.46, -8.13, -2.74], ["Ni", -2.72, -5.44, -2.84], ["Ni", -5.51, -10.85, -0.07], ["Ni", -2.76, -8.21, -0.07], ["Ni", 0.01, -5.38, -0.06], ["Ni", -5.51, -13.54, 2.63], ["Ni", -2.86, -10.9, 2.6], ["Ni", 0.0, -8.06, 2.58], ["Ni", 2.66, -5.34, 2.7], ["Ni", -2.82, -13.54, 5.3], ["Ni", -0.24, -10.75, 5.19], ["Ni", 2.67, -8.03, 5.31], ["Ni", -5.51, -16.19, 5.32]]}, "notes_on_the_results": {"doubts": ["In r²SCAN, PBEsol and LDA a higher range of η moves the value by over 20%."]}, "run_times": ["relaxations with the learned potential PET-MAD, and not DFT, 5 runs (55 to 219 atoms): 38 to 97 s each on 4 vCPUs (AMD EPYC).", "PBEsol test for moments, in VASP, 4 runs (207 to 219 atoms): 1,201 to 2,072 s each on 32 vCPUs (AMD EPYC, Intel Xeon).", "PBEsol relaxation, in VASP, 11 runs (207 to 219 atoms): 783 to 4,157 s each on 32 vCPUs (AMD EPYC, Intel Xeon).", "r²SCAN single point with optical matrix elements, in VASP, 6 runs (207 to 219 atoms): 1,593 to 3,452 s each on 32 vCPUs (AMD EPYC, Intel Xeon).", "PBEsol single point with optical matrix elements, in VASP, 6 runs (207 to 219 atoms): 1,306 to 2,112 s each on 32 vCPUs (AMD EPYC, Intel Xeon).", "LDA single point with optical matrix elements, in VASP, 6 runs (207 to 219 atoms): 1,118 to 2,445 s each on 32 vCPUs (AMD EPYC)."]}